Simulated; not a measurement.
{"formula": "Cu2MgO4", "space_group": "I4_1/a", "property": "self-trapping of a carrier as a small polaron", "of": {"carrier": "hole"}, "method": {"name": "r²SCAN supercell at one k-point, searched from several distortions in PBEsol, with the carrier's self-interaction avoided by taking its energy from an orbital of the distorted, neutral cell and its forces from a run with a twentieth of it, and corrected for the cell's size", "program": "VASP 6.6.1, with our DFT code for the permittivities, and pydefect 0.10.1 for the correction", "known_error": "In 34 cases in oxides and halides, of which only three were free holes, it agreed with measurement on whether a carrier traps itself."}, "notes": ["The remaining notes are on the crystal's structure and ground state.", "In our tests on oxides and fluorides of Cu or Ag that is beyond divalent, the gap in r²SCAN was typically 45 to 65% narrower than HSE06's, which may itself be too wide."], "caution": "Some of these results are doubtful; see the notes after them.", "values": {"trapping_energy_eV": null}, "structure": {"origin_choice": 2, "cell": {"a": 5.368, "c": 9.313}, "sites": [["Cu", "8c", 0, 0, 0], ["Mg", "4b", 0, 0.25, 0.625], ["O", "16f", 0.1569, 0.0468, 0.8272]], "relaxed_in": "r²SCAN", "starting_structure": "a calculated one from the Alexandria database"}, "ground_state": {"method": "r²SCAN", "program": "our DFT code", "energy_above_hull_meV_per_atom": 12, "magnetic_order": "none"}, "notes_on_the_results": {"notes": ["The supercell has 84 atoms, and its images lie 9.7 Å apart. In that cell, at one mean-value k-point, away from Γ, VASP relaxed three starting distortions with PBEsol, and then with r²SCAN the lowest that stayed localised. In r²SCAN, at that k-point, the undistorted cell's highest filled orbital is 82% on O and 17% on Cu, counting only what lies within spheres about the atoms. The hole's level is the energy of the highest filled orbital of the distorted, neutral cell.", "The numbers below aren't settled, and the hole may not be trapped at all, since it is spread over many atoms, and bound only by the correction for the cell's size.", "The hole may trap itself, but gains only 0.08 eV over a free one at the valence-band top, which is within this method's error. Its level lies 0.23 eV above that edge, and the distortion costs 0.15 eV of that. In this small cell the hole is on the verge of spreading out, so these numbers are for the lowest-energy structure in which it stayed localised. The true polaron may be a little wider, with a slightly different energy, and its level's depth is less certain than usual.", "14% of its orbital is on one O, with 24% in all on three more O nearby. The first O's 2 bonds to Cu, of 1.83 Å, shorten by 0.01 Å, and its 2 bonds to Mg, of 2.18 to 2.32 Å, lengthen by between 0.03 and 0.14 Å.", "These energies already include pydefect's correction for the cell's small size, mostly for the ions' polarisation beyond it. It lowers the hole's energy by 0.09 eV and deepens its level by 0.17 eV, but those parts depend on the supercell, and only the totals belong to the crystal. The correction uses a high-frequency permittivity of 7.6 to 12.0 by axis, and a static permittivity of 11 to 24 by axis.", "Hopping barrier: 0.01 eV, too small to resolve, since the hole's energy is about as low at a hop's midpoint as at its ends. Five kinds of hop between equivalent sites were calculated. On the easiest route across the crystal, the hardest hop moves the hole 2.46 Å, counted between the atoms that hold most of it. Tunnelling is left out. In our tests on holes in halides this method's barriers were on average 0.1 eV below measured ones, and at worst 0.3 below, and their order was no guide to the measured order."]}, "run_times": {"this_property": ["Our DFT code, r²SCAN single point (14 atoms, 75 k-points): 3 s on 4 vCPUs (AMD EPYC).", "Our DFT code, r²SCAN DFPT Γ-point phonons, permittivity and Born charges with their ground state (14 atoms, 6×6×6 k-mesh, further k-points of its own for the field's response): 47 s on 16 vCPUs (AMD EPYC).", "pydefect, finite-size charge corrections, 8 runs: 2 to 5 s each on 4 vCPUs, summing to 27 s."]}}